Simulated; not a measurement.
{"formula": "Ni2Si", "space_group": "Pnma", "property": "relaxed structure and ground state", "method": {"name": "PBE", "program": "VASP 6.6.1", "in_general": "The crystal is relaxed with density functional theory in VASP, a plane-wave PAW code, using PBE, a GGA functional, with spin. DFT starts from a learned potential's guess (PET-MAD or PET-OMat) where that lies near the starting structure, and from the starting structure too where the guess goes far. A few collinear magnetic orders are tried wherever a moment survives, and the relaxation keeps the starting symmetry unless such an order lowers it. All this is at 0 K, for perfectly ordered crystals, without zero-point energy, spin–orbit coupling, a Hubbard U or long-range dispersion forces. VASP gives the energies, forces and stresses, and our own optimiser moves the atoms and the cell, with the stress corrected for the finite cutoff."}, "structure": {"cell": {"a": 5.018, "b": 3.735, "c": 7.077}, "sites": [["Ni", "4c", 0.0404, 0.25, 0.2044], ["Ni", "4c", 0.1699, 0.25, 0.5607], ["Si", "4c", 0.2127, 0.25, 0.8859]], "relaxed_in": "PBE", "starting_structure": "a measured one from the Crystallography Open Database", "before_relaxation": {"space_group": "Pnma", "cell": {"a": 4.99, "b": 3.72, "c": 7.06}, "sites": [["Ni", "4c", 0.042, 0.25, 0.203], ["Ni", "4c", 0.175, 0.25, 0.563], ["Si", "4c", 0.237, 0.25, 0.886]]}}, "values": {"volume_Å3_per_atom": 11.05, "density_g_per_cm3": 7.28, "formation_energy_eV_per_atom": -0.546, "band_gap_eV": 0.0, "magnetic_order": "none"}, "measured": ["Measured at an unlisted temperature: a = 4.990 Å, b = 3.720 Å and c = 7.060 Å (Toman, Acta Crystallographica 5, 329, 1952; COD 2310985). The relaxed volume is 1.2% larger. In the measured cell, the relaxed fractional coordinates put every atom within 0.13 Å of its measured place."], "notes_on_the_results": {"notes": ["Relaxed Ni₂Si: space group Pnma, 12 atoms in the primitive cell, 11.05 Å³ per atom, 7.28 g/cm³", "Neighbours: Ni1 has 5 Si (2 at 2.35, 1 at 2.41 and 2 at 2.58 Å) and 8 Ni at 2.58 to 2.71 Å. Ni2 has 5 Si (4 at 2.31 to 2.33 and 1 at 2.75 Å) and 8 Ni at 2.58 to 2.71 Å. Si has 10 Ni at 2.31 to 2.75 Å. The shortest Si–Si distance is 3.16 Å.", "Formation energy: −0.546 eV per atom, from ferromagnetic fcc Ni (space group Fm-3m) and Si (space group Fd-3m).", "Magnetism: no moments. No lower state came from starting with parallel spins.", "Band gap (PBE): none, so it is a metal. The density of states at the Fermi level, averaged over about 0.1 eV, is 0.50 per eV per atom."]}, "run_times": {"this_calculation": ["VASP, PBE single point, 4 runs (12 atoms): from 57 s (36 k-points, spin-polarised, light settings) to 1.8 min (180 k-points, spin-polarised, light settings) on 16 vCPUs (AMD EPYC), summing to 5.6 min.", "The learned potential PET-OMat, finite-difference Hessian to precondition DFT's relaxation, 2 runs (12 atoms): 10 to 11 s each on 4 vCPUs (AMD EPYC).", "VASP, PBE relaxation, 2 runs (12 atoms): 2.6 min (336 k-points, 2 steps) and 3.5 min (144 k-points, 3 steps) on 16 vCPUs (AMD EPYC).", "VASP, PBE single point with band energies (12 atoms, 336 k-points, bands at 170 k-points): 5.9 min on 16 vCPUs (AMD EPYC).", "Together these used 4.7 vCPU-hours."]}}